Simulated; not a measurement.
{"formula": "ScCo4B", "space_group": "P6/mmm", "property": "relaxed structure and formation energy", "method": {"name": "r²SCAN", "program": "dft", "known_error": "On magnetic metals in our tests, it missed measured formation enthalpies by 0.08 eV per atom and volumes by 2% on average. Its competing phases and elements may have used any of our builds. Put on one zero, their energies agreed within 0.13 meV per atom in nine of ten, but about one magnetic run in fifty ended in another state."}, "notes": ["A learned potential took the relaxation's first steps, and DFT finished it. No distortion of lower symmetry was looked for, except any that an order of spins or orbitals brings, so the crystal may be unstable against one.", "The hull is built from a list of measured and predicted phases of these elements, in the same method. Most of those were relaxed by a learned potential and then loosely by DFT, which in a few left the potential's cell as it was.", "In our tests the cohesive energies of 22 transition metals missed by 0.4 eV per atom on average, and a compound carries its elements' errors in proportion.", "The states at the Fermi level are averaged over about 0.1 eV.", "A label such as Sc1 counts that element's sites, in the structure's order.", "The formation energy is relative to hcp Sc (ferromagnetic in r²SCAN, unlike the real metal; the moments lower that metal by about 40 meV per Sc atom), ferromagnetic fcc Co (lower in r²SCAN than its usual form) and α-rhombohedral B.", "Our list of phases has no other structure of this formula, so none was compared.", "r²SCAN puts the magnetic metals Cr, Fe and Co too low in energy beside many of their compounds, so one that has been made can seem unstable, most of all where that element is among its competing phases. In our tests, the formation energies of CoSb, Co₂P, Zr₂Co, HfCo₂, FeGe, FeSi and Cr₃Si lay about 0.1 to 0.2 eV per atom above measured ones, but those of Pt's alloys with Cr or Fe (CrPt₃, FePt, FePt₃ and Fe₃Pt) lay about as far below.", "r²SCAN can give a metal moments that are too large, or that the real one lacks, and can choose the wrong order."], "caution": "Some of these results are doubtful; see the notes after them.", "values": {"formation_energy_eV_per_atom": -0.22, "energy_above_hull_meV_per_atom": 82, "cohesive_energy_eV_per_atom": 5.07, "band_gap_eV": 0.0, "states_at_fermi_level_per_eV_per_atom": 0.93, "unenhanced_sommerfeld_coefficient_mJ_per_K2_per_mol_of_atoms": 2.2, "density_g_per_cm3": 6.95, "volume_Å3_per_atom": 11.6, "magnetic_order": "antiferromagnetic", "kind_of_order_is_decided_in_this_method": false, "net_moment_μB_per_formula_unit": 0.0, "dimensions_of_bonding": 3, "is_polar": false, "nearest_neighbours_Å": {"Co–B": 2.03, "Co–Co": 2.39, "Sc–B": 2.81, "Sc–Co": 2.81}, "neighbours": {"Sc1": "18 Co (6 at 2.81 and 12 at 3.11 Å) and 2 Sc at 3.39 Å", "Sc2": "6 B at 2.81 Å, 12 Co at 2.84 Å and 2 Sc at 3.39 Å", "Co1": "9 Co (6 at 2.39 and 3 at 2.81 Å) and 3 Sc at 2.81 Å", "Co2": "2 B at 2.03 Å (88° apart), 6 Co (2 at 2.39 and 4 at 2.43 Å) and 4 Sc (2 at 2.84 and 2 at 3.11 Å) [1 more Co at 2.92 Å]", "B": "6 Co at 2.03 Å and 3 Sc at 2.81 Å [BCo₆Sc₃ tricapped trigonal prism]"}, "lowest_mixture_of_other_formulas": [{"formula": "ScCo2B2", "space_group": "I4/mmm", "share_of_atoms": 0.417, "formation_energy_eV_per_atom": -0.562, "structure_is_by_analogy": true}, {"formula": "Co", "share_of_atoms": 0.333}, {"formula": "ScCo2", "space_group": "Fd-3m", "share_of_atoms": 0.25, "formation_energy_eV_per_atom": -0.275, "structure_is_from": "the Materials Project"}], "energy_above_that_mixture_meV_per_atom": 82}, "structure": {"cell": {"a": 4.87, "c": 6.779}, "sites": [["Sc", "1a", 0, 0, 0], ["Sc", "1b", 0, 0, 0.5], ["Co", "2c", "1/3", "2/3", 0], ["Co", "6i", 0.5, 0, 0.2845], ["B", "2d", "1/3", "2/3", 0.5]], "relaxed_in": "r²SCAN", "before_relaxation": {"source": "a calculated one from the Alexandria database", "space_group": "P6/mmm", "cell": {"a": 4.863, "c": 6.824}, "sites": [["Sc", "1a", 0, 0, 0], ["Sc", "1b", 0, 0, 0.5], ["Co", "2c", "1/3", "2/3", 0], ["Co", "6i", 0.5, 0, 0.2869], ["B", "2d", "1/3", "2/3", 0.5]]}}, "notes_on_the_results": {"notes": ["The relaxed crystal is itself among the listed phases, one built by analogy.", "The magnetic order is undecided, since the lowest states are too close to rank with confidence.", "In its magnetic order, a distortion shifts atoms by up to 0.06 Å, which is averaged out in the structure that is given."]}, "run_times": {"relaxation_and_ground_state": ["The learned potential PET-OMat, first guess at the structure, which DFT may not use (12 atoms): 10 s on 4 vCPUs (AMD EPYC).", "r²SCAN single point, 2 runs (12 atoms, spin-polarised): 23 s (100 k-points) and 36 s (294 k-points, light settings) on 4 vCPUs (AMD EPYC).", "r²SCAN single point, 5 runs (spin-polarised, light settings): from 17 s (24 atoms, 147 k-points) to 2.8 min (12 atoms, 294 k-points) on 16 vCPUs (AMD EPYC), summing to 9.0 min.", "r²SCAN relaxation, 5 runs (spin-polarised): from 11 s (12 atoms, 384 k-points, 2 steps) to 1.7 min (48 atoms, 128 k-points, 5 steps) on 16 vCPUs (AMD EPYC), summing to 3.0 min.", "r²SCAN single point, 15 runs (12 atoms, light settings): from 9 s (294 k-points) to 69 s (294 k-points, spin-polarised) on 4 vCPUs (AMD EPYC), summing to 9.8 min.", "r²SCAN single point, 13 runs (spin-polarised): from 14 s (12 atoms, 800 k-points) to 89 s (48 atoms, 200 k-points) on 16 vCPUs (AMD EPYC), summing to 7.4 min.", "r²SCAN single point, with its SCF unconverged, 3 runs (12 atoms, 294 k-points, spin-polarised, light settings): 4.7 to 10 min each on 4 vCPUs (AMD EPYC), summing to 23 min.", "r²SCAN single point with band energies (48 atoms, 200 k-points, bands at 66 k-points, spin-polarised): 2.0 min on 16 vCPUs (AMD EPYC).", "Together these used 8.0 vCPU-hours."]}}